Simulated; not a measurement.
{"formula": "Ca2Mg3Ga2", "space_group": "C2/m", "property": "orbital make-up of the electronic states", "method": {"name": "r²SCAN, with Löwdin's projections of the states", "program": "our DFT code", "known_error": "In our tests on 61 crystals, our DFT code and VASP agreed within 0.05 eV on a centre and 1 point on a share nine times in ten, but another choice of orbitals often changes a share by 10 to 60% of itself, and typically moves a centre by 0.1 eV, or by 0.3 for an early metal's d and 0.7 for a metal's p."}, "notes": ["Our DFT code projects the states on free atoms' orbitals, made orthogonal by Löwdin's method, and our own script averages over energy, so counts and shares are approximate.", "A shell's centre is the mean energy of the middle 80% of its filled states, over all its element's atoms, and its marks are the means around their 10% and 90% points. Its count includes its share of the bonds, so a formally empty shell has one too.", "Energies are from the Fermi level, and states are counted down to −17 eV. A shell may have gaps between its marks, so its centre is a mean and needn't be a level. Weight in a distant band can pull a mark far out, and the centre too.", "Densities of states are of both spins, and are converged to about 5%, except beside narrow peaks and in dips. Those at the Fermi level are averaged over about 0.1 eV, so beside a steep edge they take in its tail.", "The rest of the states lies in shells that aren't named, such as most elements' outer s, or in no orbital, as between the atoms. Most metals' empty p shells aren't projected on, so their neighbours' counts and shares take in part of that weight.", "The empty d shell of Ca is projected on for the shares, and not for the counts.", "The d shell of Ca is wide enough to take in part of the neighbours' states, so its weight at the Fermi level can be too high."], "structure": {"cell": {"a": 10.817, "b": 4.546, "c": 7.167, "beta": 101.82}, "sites": [["Ca", "4i", 0.3752, 0, 0.6406], ["Mg", "2a", 0, 0, 0], ["Mg", "4i", 0.3171, 0, 0.1306], ["Ga", "4i", 0.0882, 0, 0.6621]], "relaxed_in": "r²SCAN", "starting_structure": "a calculated one from the Alexandria database"}, "values": {"filled_shells": {"Ga 4s": {"electrons_per_atom": 1.6, "centre_eV": -6.08, "lower_mark_eV": -7.7, "upper_mark_eV": -2.1}, "Ga 4p": {"electrons_per_atom": 3.4, "centre_eV": -1.87, "lower_mark_eV": -4.5, "upper_mark_eV": -0.4}}, "states_at_the_fermi_level_per_eV_per_atom": 0.43, "mean_states_per_eV_per_atom_in_ranges_from_the_fermi_level": {"−1.5 to 0 eV": 0.51, "−0.3 to 0 eV": 0.47, "0 to 0.3 eV": 0.43, "0 to 1.5 eV": 0.49}, "shares_at_the_fermi_level_percent": {"Ga 4p": 35, "Ca 3d": 32, "Ga 4s": 3, "the rest": 31}, "states_at_the_fermi_level_per_eV_per_atom_of_its_element": {"Ca 3d": 0.48, "Ga 4s": 0.04, "Ga 4p": 0.52}}, "ground_state": {"method": "r²SCAN", "program": "our DFT code", "energy_above_hull_meV_per_atom": 33, "magnetic_order": "none"}, "notes_on_the_results": {"notes": ["Within 1.5 eV of the Fermi level the density of states, per eV and atom and averaged over about 0.1 eV, is highest (0.68) at −0.65 eV. Within 1.5 eV of the Fermi level it is lowest (0.34) at the upper end of that range."]}, "run_times": {"this_property": ["Our DFT code, r²SCAN single point with density of states, 2 runs (7 atoms, 405 k-points, 2,560-point k-mesh for the density of states): 19 to 26 s each on 16 vCPUs (AMD EPYC).", "Of these, the runs added for the analysis of the shells (methods run: r²SCAN) used 6.9 vCPU-minutes.", "Of these, the runs added for the analysis of the Fermi level (methods run: r²SCAN) used 5.1 vCPU-minutes.", "A calculation may also rest on runs that weren't added for it."]}}